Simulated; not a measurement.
{"formula": "EuHgGeSe4", "space_group": "Ama2", "property": "magnetic ground state among collinear orders", "method": {"name": "r²SCAN+rVV10", "program": "dft", "known_error": "On compounds whose moments are Eu's in our tests, it told rightly whether a magnet has a net moment or is an antiferromagnet in 40 of 65, gave a net moment to 25 of the 51 antiferromagnets, and gave moments to all 6 that have no magnetic order. Its competing phases and elements may have used one too. Put on one zero, their energies agreed within 0.13 meV per atom in nine of ten, but about one magnetic run in fifty ended in another state."}, "notes": ["The moments are spins alone, and a site's is that within a sphere whose radius is about 0.4 of its atom's shortest bond.", "The values with spin–orbit coupling rest on a further run, with no atom moved and the spins started along c. All the others leave it out.", "r²SCAN can make the volume of a compound of divalent Eu 5% too small.", "r²SCAN puts europium's filled 4f states too high, so the real gap may be much wider than r²SCAN's.", "The ground state's band edges weren't searched for again with spin–orbit coupling, so its gap with that may be too wide. The ground state's two gaps alone don't show whether spin–orbit coupling has inverted the bands.", "With spin–orbit coupling a gap in r²SCAN+rVV10 is usually too narrow, unless the bands are inverted, so it needn't be nearer the real one than the gap without."], "caution": "Some of these results are doubtful; see the notes after them.", "values": {"magnetic_order": "antiferromagnetic", "kind_of_order_is_decided_in_this_method": true, "net_moment_μB_per_formula_unit": 0.0, "site_moments_μB": {"Eu": [6.83, -6.83]}, "with_spin_orbit": {"sizes_of_spin_moments_μB": {"Eu": 6.79}}, "without_it_on_the_same_k_points": {"sizes_of_spin_moments_μB": {"Eu": 6.83}}, "list_of_orders": [{"order": "the ground state's order (spins opposed in all of the Eu–Eu pairs at 5.32 Å and half at 6.25 Å)", "energy_meV_per_magnetic_atom": -3.0}, {"order": "spins opposed in all of the Eu–Eu pairs at 5.32 Å and all at 6.25 Å", "energy_meV_per_magnetic_atom": -3.0}, {"order": "spins opposed in half of the Eu–Eu pairs at 5.32 Å and all at 6.25 Å", "energy_meV_per_magnetic_atom": -2.8}, {"order": "spins opposed in all of the Eu–Eu pairs at 5.32 Å and none at 6.25 Å", "energy_meV_per_magnetic_atom": -2.7}, {"order": "parallel spins", "energy_meV_per_magnetic_atom": 0}]}, "structure": {"cell": {"a": 10.648, "b": 10.546, "c": 6.698}, "sites": [["Eu", "4a", 0, 0, 0], ["Hg", "4b", 0.25, 0.1722, 0.4454], ["Ge", "4b", 0.25, 0.2838, 0.985], ["Se", "4b", 0.25, 0.0869, 0.8052], ["Se", "4b", 0.25, 0.4382, 0.7346], ["Se", "8c", 0.0712, 0.2724, 0.1973]], "relaxed_in": "r²SCAN+rVV10", "starting_structure": "a calculated one from the Open Quantum Materials Database"}, "ground_state": {"method": "r²SCAN+rVV10", "program": "dft", "energy_above_hull_meV_per_atom": 0}, "notes_on_the_results": {"notes": ["By their coarse meshes of k-points, the list's energies can be several meV off.", "Spins are opposed in all of the Eu–Eu pairs at 5.32 Å and in half at 6.25 Å. The pairs that Se bridges at over 140° are Eu–Se–Eu at 6.25 Å (149°), half opposed.", "This is the lowest state found from nine collinear starts. The list's distances and energies, per Eu, are from rougher runs with fewer k-points, on the structure relaxed from parallel spins. With the full k-points, and relaxed only where that promised a gain, this state lies 3.0 meV per Eu below parallel spins. Relaxing this order promised next to no gain, so its structure is the one to which the parallel start relaxed. The list leaves out further states, from −2.6 up."]}}